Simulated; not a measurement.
{"formula": "CaCdMnF6", "space_group": "P4_2nm", "property": "magnetic ground state among collinear orders", "method": {"name": "r²SCAN+U (U = 1.7 eV on Mn)", "program": "dft", "known_error": "On oxides and halides with a U in our tests, it told rightly whether a magnet has a net moment or is an antiferromagnet in 158 of 184, missed measured ordered moments by 0.3 μB on average, and gave an order to 10 of 11 that really have none. Its competing phases and elements may have used any of our builds. Put on one zero, their energies agreed within 0.13 meV per atom in nine of ten, but about one magnetic run in fifty ended in another state."}, "notes": ["The moments are spins alone, and a site's is that within a sphere whose radius is about 0.4 of its atom's shortest bond.", "In our tests on five chlorides and bromides, the gap in r²SCAN with a U was up to 1.5 eV too narrow. We have tested no fluoride, whose gap may be several eV too narrow."], "caution": "Some of these results are doubtful; see the notes after them.", "values": {"magnetic_order": "ferromagnetic", "kind_of_order_is_decided_in_this_method": false, "net_moment_μB_per_formula_unit": 5.0, "magnetisation_T": 0.44, "site_moments_μB": {"Mn": 4.27}, "list_of_orders": [{"order": "spins opposed in half of the Mn–Mn pairs at 5.06 Å and half at 6.30 Å", "energy_meV_per_magnetic_atom": -0.1}, {"order": "spins opposed in all of the Mn–Mn pairs at 5.06 Å and half at 6.30 Å", "energy_meV_per_magnetic_atom": 0.0}, {"order": "parallel spins", "energy_meV_per_magnetic_atom": 0}, {"order": "spins opposed in none of the Mn–Mn pairs at 5.06 Å and half at 6.30 Å", "energy_meV_per_magnetic_atom": 0.0}]}, "structure": {"cell": {"a": 5.056, "c": 10.37}, "sites": [["Ca", "2a", 0, 0, 0], ["Cd", "2a", 0, 0, 0.3321], ["Mn", "2a", 0, 0, 0.6662], ["F", "4c", 0.188, 0.188, 0.506], ["F", "4c", 0.1906, 0.1906, 0.8254], ["F", "4c", 0.204, 0.204, 0.167]], "relaxed_in": "r²SCAN+U (U = 1.7 eV on Mn)", "starting_structure": "a calculated one from the Alexandria database"}, "ground_state": {"method": "r²SCAN+U", "program": "dft", "energy_above_hull_meV_per_atom": 47}, "notes_on_the_results": {"notes": ["By their coarse meshes of k-points, the list's energies can be several meV off.", "The lowest orders that were compared lie within 1 meV per magnetic atom of each other, so in this method the crystal would order only below about 10 K, if at all, unless other pairs of spins couple more strongly.", "The magnetic order is undecided, since the lowest states are too close to rank with confidence. One of them has opposed spins and no net moment, and the values are for another.", "No state is clearly lower than this one, of those found from seven collinear starts. The list's distances and energies, per Mn, are from rougher runs with fewer k-points, on the structure relaxed from parallel spins. With the full k-points, and relaxed only where that promised a gain, the best other state lies 0.1 meV per Mn lower. That is so slight that parallel spins are shown by convention. The gap depends on the order: in r²SCAN+U and on the same k-points, another state, with opposed spins and no net moment, has a gap that is 0.20 eV wider. The list leaves out further states, from +0.1 up."]}}